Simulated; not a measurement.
{"formula": "Y3PdAg2", "space_group": "P4/mmm", "property": "electric field gradients and quadrupole couplings", "method": {"name": "r²SCAN", "program": "dft", "known_error": "In our tests on 74 crystals, 83 quadrupole couplings of various elements lay typically 10% from the measured ones, and within 25% four times in five, though small ones can be far off."}, "caution": "Some of these results are doubtful; see the notes after them.", "values": {"sites": null}, "structure": {"cell": {"a": 3.577, "c": 10.797}, "sites": [["Y", "1a", 0, 0, 0], ["Y", "2g", 0, 0, 0.3425], ["Pd", "1d", 0.5, 0.5, 0.5], ["Ag", "2h", 0.5, 0.5, 0.1695]], "relaxed_in": "r²SCAN", "starting_structure": "a calculated one from the Alexandria database"}, "ground_state": {"method": "r²SCAN", "program": "dft", "energy_above_hull_meV_per_atom": 14, "magnetic_order": "none"}, "notes_on_the_results": {"notes": ["The gradients are for atoms at rest. Vzz is the tensor's principal value of largest size, in 10²¹ V/m², and η its asymmetry. C_Q is the size of eQVzz/h, for ¹⁰⁵Pd, which has spin 5/2 and Q = +660 mb (Stone, IAEA, INDC(NDS)-0833, 2021). A site's number counts its element's sites in the structure's order. None is given as a value, since a gradient at Pd didn't settle.", "The gradient at Pd didn't settle, since its Vzz of about −0.58 changes by 0.18 on a coarser mesh of k-points.", "Vzz at other sites: Y1 −0.93, Y2 +0.63, Ag +0.24.", "At another element's site that isn't called unsure, a coarser mesh of k-points may change the gradient by up to a quarter, or by 0.04 × 10²¹ V/m² where it is small."]}, "run_times": {"this_property": ["r²SCAN single point with electric field gradients (6 atoms, 2,890 k-points): 10 s on 16 vCPUs (AMD EPYC).", "r²SCAN single point with electric field gradients (6 atoms, 1,296 k-points): 37 s on 4 vCPUs (Intel Xeon).", "Together these used 5.1 vCPU-minutes."]}}